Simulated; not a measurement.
{"formula": "NH4GdP4O12", "space_group": "C2/c", "property": "magnetic ground state among collinear orders", "method": {"name": "r²SCAN", "program": "dft", "known_error": "On compounds whose moments are Gd's in our tests, it told rightly whether a magnet has a net moment or is an antiferromagnet in 74 of 88, and gave a net moment to 14 of the 68 antiferromagnets. Its competing phases and elements may have used one too. Put on one zero, their energies agreed within 0.13 meV per atom in nine of ten, but about one magnetic run in fifty ended in another state."}, "notes": ["The moments are spins alone, and a site's is that within a sphere whose radius is about 0.4 of its atom's shortest bond.", "This is the lowest state found from ten collinear starts.", "The gap in r²SCAN is typically 20 to 30% too narrow, by our tests."], "caution": "Some of these results are doubtful; see the notes after them.", "values": {"magnetic_order": "ferromagnetic", "kind_of_order_is_decided_in_this_method": false, "net_moment_μB_per_formula_unit": 7.0, "magnetisation_T": 0.34, "site_moments_μB": {"Gd": 6.89}}, "structure": {"cell": {"a": 7.851, "b": 12.494, "c": 10.505, "beta": 110.31}, "sites": [["N", "4e", 0, 0.1804, 0.25], ["H", "8f", 0.0574, 0.1306, 0.3321], ["H", "8f", 0.0985, 0.2271, 0.2344], ["Gd", "4e", 0, 0.8801, 0.25], ["P", "8f", 0.0403, 0.3297, 0.9974], ["P", "8f", 0.2172, 0.4784, 0.437], ["O", "8f", 0.0559, 0.2441, 0.5998], ["O", "8f", 0.0689, 0.4281, 0.9104], ["O", "8f", 0.1001, 0.3737, 0.4347], ["O", "8f", 0.1453, 0.0079, 0.424], ["O", "8f", 0.2087, 0.3021, 0.1128], ["O", "8f", 0.2238, 0.0283, 0.682]], "relaxed_in": "r²SCAN", "starting_structure": "a measured one from the Crystallography Open Database"}, "ground_state": {"method": "r²SCAN", "program": "dft", "energy_above_hull_meV_per_atom": 0}, "notes_on_the_results": {"notes": ["The lowest orders that were compared lie within 1 meV per magnetic atom of each other, so in this method the crystal would order only below about 10 K, if at all, unless other pairs of spins couple more strongly.", "The magnetic order is undecided, since the lowest states are too close to rank with confidence. One of them has opposed spins and no net moment, and the values are for another."]}}